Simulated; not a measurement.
{"formula": "MgMn2F6", "space_group": "R-3", "property": "phonon spectrum", "method": {"name": "harmonic phonons by finite displacements in r²SCAN+U", "program": "The DFT code for the forces and phonopy 4.13 for the interpolation, with our own scripts for the force constants and sums", "known_error": "In our tests of r²SCAN on magnetic insulators, mostly with a U, the highest optical frequency at Γ, without any longitudinal shift, was typically 1% from the measured one and at worst 35% (17 crystals), and the entropy, which lacks the spins' part, up to 22% too low (4)."}, "notes": ["The force constants are from frozen waves at 4 distinct wavevectors, on a superlattice that is at least 11 Å across.", "The LO–TO splitting is from Born charges and ε∞ found by perturbation theory with PBEsol+U, on the crystal as relaxed in PBEsol+U, with a U of 3.9 eV on Mn, so the longitudinal modes and the highest frequency are less sure than the rest.", "The optical frequencies at Γ are without the shift of the longitudinal modes.", "The sums over the modes are given whether or not the crystal survives to each temperature, and leave out anharmonicity, thermal expansion and the spins' part.", "An instability between the calculated wavevectors could be missed, as could a weak one to a uniform strain.", "The Debye temperature is that of a Debye spectrum with the same mean frequency, and can lie far from the usual one, which rests on the sound waves.", "The dispersion's lines are in the reciprocal axes of the conventional cell, and run from Γ up to the wave that doubles the primitive cell. A point with * is interpolated, which is least sure for the lowest branches, and can make a real mode imaginary. At ζ = 0 the longitudinal modes have their shift for that direction.", "Wavevectors q are in the reciprocal axes of the conventional cell.", "The remaining notes are on the crystal's structure and ground state.", "In our tests on five chlorides and bromides, the gap in r²SCAN with a U was up to 1.5 eV too narrow. We have tested no fluoride, whose gap may be several eV too narrow.", "r²SCAN+U can choose the wrong magnetic order, or give one to a crystal that really has none."], "caution": "The crystal's structure or ground state is in some doubt; see the notes after the results.", "structure": {"cell": {"a": 5.583, "c": 15.04}, "sites": [["Mg", "3a", 0, 0, 0], ["Mn", "6c", 0, 0, 0.1958], ["F", "18f", 0.0416, 0.4226, 0.5813]], "relaxed_in": "r²SCAN+U (U = 1.7 eV on Mn)", "starting_structure": "a calculated one from the Alexandria database"}, "values": {"has_imaginary_modes": false, "highest_frequency_cm-1": 577, "optical_frequencies_at_gamma_cm-1": [132, 156, 156, 166, 189, 189, 190, 203, 203, 223, 223, 255, 255, 267, 318, 331, 331, 415, 415, 423, 436, 436, 493, 516], "highest_longitudinal_frequency_at_gamma_cm-1": 577, "frequencies_at_zone_boundary_cm-1": {"q = (1/2, 0, 1/2)": [32, 51, 91, 126, 140, 166, 174, 176, 176, 196, 203, 204, 222, 243, 252, 261, 270, 305, 329, 380, 414, 416, 435, 456, 494, 507, 509], "q = (0, 0, 3/2)": [75, 75, 101, 101, 115, 124, 174, 174, 184, 190, 203, 203, 226, 226, 257, 257, 290, 354, 354, 377, 386, 398, 398, 448, 448, 522, 576], "q = (0, 1/2, 1)": [76, 80, 105, 119, 120, 145, 150, 161, 186, 194, 196, 222, 226, 240, 247, 282, 290, 308, 346, 374, 397, 402, 438, 448, 480, 519, 529]}, "dispersion_cm-1": {"(ζ, 0, 0)": {"ζ = 0": [0, 0, 0, 132, 156, 156, 166, 189, 190, 201, 203, 223, 223, 225, 255, 255, 267, 318, 331, 347, 415, 415, 423, 436, 493, 516, 543], "ζ = 3/4*": [57, 77, 86, 116, 129, 144, 162, 173, 187, 191, 205, 213, 217, 237, 255, 259, 289, 322, 343, 376, 394, 405, 433, 444, 472, 516, 546], "ζ = 3/2": [76, 80, 105, 119, 120, 145, 150, 161, 186, 194, 196, 222, 226, 240, 247, 282, 290, 308, 346, 374, 397, 402, 438, 448, 480, 519, 529]}, "(ζ, ζ, 0)": {"ζ = 0": [0, 0, 0, 132, 156, 156, 166, 189, 190, 201, 203, 223, 223, 225, 255, 255, 267, 318, 331, 347, 415, 415, 423, 436, 493, 516, 543], "ζ = 1/3*": [60, 89, 95, 113, 127, 145, 164, 165, 186, 193, 199, 225, 231, 240, 250, 261, 278, 302, 345, 380, 398, 419, 427, 474, 485, 502, 516], "ζ = 1/2": [76, 80, 105, 119, 120, 145, 150, 161, 186, 194, 196, 222, 226, 240, 247, 282, 290, 308, 346, 374, 397, 402, 438, 448, 480, 519, 529]}, "(0, 0, ζ)": {"ζ = 0": [0, 0, 0, 132, 156, 156, 166, 189, 189, 190, 203, 203, 223, 223, 255, 255, 318, 331, 331, 360, 415, 415, 435, 436, 436, 493, 577], "ζ = 3/4*": [46, 46, 73, 133, 133, 144, 164, 177, 177, 190, 209, 209, 223, 223, 256, 256, 306, 343, 343, 367, 406, 406, 410, 443, 443, 510, 577], "ζ = 3/2": [75, 75, 101, 101, 115, 124, 174, 174, 184, 190, 203, 203, 226, 226, 257, 257, 290, 354, 354, 377, 386, 398, 398, 448, 448, 522, 576]}}, "density_of_states": {"bin_width_cm-1": 40, "percent_of_modes": [1, 6, 6, 10, 15, 13, 10, 5, 5, 5, 9, 5, 6, 3, 0]}, "mean_frequency_cm-1": 268, "mean_frequency_by_element_cm-1": {"Mg": 347, "Mn": 201, "F": 278}, "debye_temperature_of_the_mean_frequency_K": 515, "widest_gap_cm-1": 0, "zero_point_energy_meV_per_atom": 49.9, "vibrational_free_energy_meV_per_atom": {"50 K": 50, "100 K": 47, "200 K": 35, "298 K": 14, "600 K": -90, "1000 K": -286}, "vibrational_entropy_J_per_K_mol_atoms": {"50 K": 2.0, "100 K": 6.7, "200 K": 16.6, "298 K": 24.5, "600 K": 40.5, "1000 K": 52.9}, "isochoric_heat_capacity_J_per_K_mol_atoms": {"50 K": 3.9, "100 K": 10.3, "200 K": 18.1, "298 K": 21.3, "600 K": 23.9, "1000 K": 24.6}, "isochoric_specific_heat_at_298_K_J_per_g_K": 0.771, "mean_on_site_force_constant_N_per_m": {"Mg": 201, "Mn": 172, "F": 107}, "rms_displacement_along_one_axis_at_298_K_Å": {"Mg": 0.118, "Mn": 0.119, "F": 0.136}, "rms_displacement_along_one_axis_at_0_K_Å": {"Mg": 0.054, "Mn": 0.048, "F": 0.067}, "rms_displacement_by_axis_at_298_K_Å": {"Mg": {"c": 0.098, "perpendicular to c": 0.127}, "Mn": {"c": 0.111, "perpendicular to c": 0.123}, "F": {"c": 0.124, "perpendicular to c": 0.142}}}, "ground_state": {"method": "r²SCAN+U", "program": "dft", "energy_above_hull_meV_per_atom": 99, "magnetic_order": "ferromagnetic", "kind_of_order_is_decided_in_this_method": false}, "notes_on_the_results": {"notes": ["The zone's boundary is listed only where a wave doubles the cell. The softest mode there has 49% of its kinetic energy on Mn, 41% on F and 10% on Mg, and moves the atoms mostly perpendicular to c.", "The spectrum has no gap wider than 6 cm⁻¹.", "The forces are those of its calculated ferromagnetic order at 0 K.", "The remaining notes are on the crystal's structure and ground state.", "Another structure of this formula, one built by analogy with a form of ZnMn₂F₆, in space group P4_2/mnm, lies 93 meV per atom below the crystal.", "The magnetic order is undecided, since the lowest states are too close to rank with confidence.", "The gap depends on the order: in r²SCAN+U and on the same k-points, another state, with opposed spins and no net moment, has a gap that is 0.31 eV wider."]}, "run_times": {"this_property": ["r²SCAN+U single point, 11 runs (9 atoms, 4×4×4 k-mesh, spin-polarised): 15 to 36 s each on 4 vCPUs (Intel Xeon), summing to 5.6 min.", "r²SCAN+U single point, 35 runs (18 atoms, 32 k-points, spin-polarised): 7 to 30 s each on 16 vCPUs, summing to 8.3 min.", "PBEsol+U single point, 2 runs (9 atoms, spin-polarised): 8 s (4×4×4 k-mesh) and 20 s (320 k-points) on 4 vCPUs (Intel Xeon).", "PBEsol+U relaxation (9 atoms, 4×4×4 k-mesh, spin-polarised, 6 steps): 11 s on 4 vCPUs (Intel Xeon).", "PBEsol+U single point with band energies (9 atoms, 320 k-points, bands at 89 k-points, spin-polarised): 8 s on 16 vCPUs (Intel Xeon).", "PBEsol+U single point with band energies (9 atoms, 320 k-points, bands at 22 k-points, spin-polarised): 16 s on 4 vCPUs (Intel Xeon).", "PBEsol+U DFPT permittivity and Born charges with their ground state (9 atoms, 4×4×4 k-mesh, further k-points of its own for the field's response, spin-polarised): 11 s on 16 vCPUs (AMD EPYC).", "phonopy, phonon spectrum and thermal properties from given force constants (9 atoms): 4 s on 4 vCPUs (AMD EPYC).", "phonopy, phonon density of states from given force constants (9 atoms): 2 s on 4 vCPUs (AMD EPYC).", "phonopy, phonon dispersion from given force constants (9 atoms): 2 s on 4 vCPUs (AMD EPYC).", "Together these used 2.8 vCPU-hours."]}}